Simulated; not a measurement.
{"formula": "LiCoP2O7", "space_group": "P1", "property": "band gap", "method": {"name": "HSE06, without phonons or spin–orbit coupling", "program": "dft", "known_error": "In our tests on 44 magnetic insulators of 3d metals, HSE06 missed the measured gap, mostly an edge of absorption, by 0.7 eV on average, and was usually too wide."}, "notes": ["Whether the gap is direct is judged in the zone of the magnetic cell, which is twice as large as the crystal's primitive cell and folds its bands.", "Excitations within a partly filled d shell can absorb light far below this gap.", "The remaining notes are on the crystal's structure and ground state.", "r²SCAN+U can choose the wrong magnetic order, or give one to a crystal that really has none."], "caution": "The crystal's structure or ground state is in some doubt; see the notes after the results.", "values": {"band_gap_eV": 2.99, "gap_type": "direct", "least_direct_gap_eV": 2.99, "sizes_of_the_largest_moments_within_atomic_spheres_μB": {"Co": 3.17, "O": 0.12}}, "structure": {"cell": {"a": 4.475, "b": 5.165, "c": 5.19, "alpha": 103.18, "beta": 97.68, "gamma": 97.67}, "sites": [["Li", "1a", 0, 0, 0], ["Co", "1a", 0.973, 0.6567, 0.3956], ["P", "1a", 0.382, 0.5336, 0.9466], ["P", "1a", 0.5581, 0.1122, 0.5219], ["O", "1a", 0.1749, 0.4396, 0.1339], ["O", "1a", 0.2178, 0.6651, 0.7517], ["O", "1a", 0.2598, 0.9646, 0.3396], ["O", "1a", 0.458, 0.2491, 0.7993], ["O", "1a", 0.6876, 0.7087, 0.0853], ["O", "1a", 0.7154, 0.3224, 0.4058], ["O", "1a", 0.7705, 0.9276, 0.6128]], "relaxed_in": "r²SCAN+U (U = 2.3 eV on Co)", "starting_structure": "a calculated one from the Materials Project"}, "ground_state": {"method": "r²SCAN+U", "program": "dft", "energy_above_hull_meV_per_atom": 15, "band_gap_eV": 1.68, "magnetic_order": "antiferromagnetic", "kind_of_order_is_decided_in_this_method": false}, "notes_on_the_results": {"notes": ["The remaining notes are on the crystal's structure and ground state.", "The crystal's relaxation began in space group C2 with 11 atoms in the primitive cell, and didn't keep that symmetry.", "Another structure of this formula, one from the Materials Project in space group P2_1, lies 9 meV per atom below the crystal."]}, "run_times": {"this_property": ["HSE06 single point with band energies (22 atoms, 40 k-points, bands at 4 k-points, spin-polarised): 2.9 min on 16 vCPUs (Intel Xeon)."]}}